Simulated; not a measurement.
{"formula": "YAg2In", "space_group": "P6_3/mmc", "property": "relaxed structure and formation energy", "method": {"name": "r²SCAN", "program": "dft", "known_error": "On alloys and other crystals with few anions or none in our tests, it missed measured formation enthalpies by 0.05 eV per atom and volumes by 1.5% on average. Its competing phases and elements may have used any of our builds. Put on one zero, their energies agreed within 0.13 meV per atom in nine of ten, but about one magnetic run in fifty ended in another state."}, "notes": ["A learned potential took the relaxation's first steps, and DFT finished it. No distortion of lower symmetry was looked for, except any that an order of spins or orbitals brings, so the crystal may be unstable against one.", "The hull is built from a list of measured and predicted phases of these elements, in the same method. Most of those were relaxed by a learned potential and then loosely by DFT, which in a few left the potential's cell as it was.", "In our tests the cohesive energies of 22 transition metals missed by 0.4 eV per atom on average, and a compound carries its elements' errors in proportion.", "The states at the Fermi level are averaged over about 0.1 eV.", "The formation energy is relative to hcp Y (ferromagnetic in r²SCAN, unlike the real metal; the moments lower that metal by about 40 meV per Y atom), fcc Ag and tetragonal In."], "structure": {"cell": {"a": 4.753, "c": 8.966}, "sites": [["Y", "2c", "1/3", "2/3", 0.25], ["Ag", "4f", "1/3", "2/3", 0.5911], ["In", "2a", 0, 0, 0]], "relaxed_in": "r²SCAN", "before_relaxation": {"source": "a calculated one from the Open Quantum Materials Database", "space_group": "P6_3/mmc", "cell": {"a": 4.778, "c": 8.952}, "sites": [["Y", "2c", "1/3", "2/3", 0.25], ["Ag", "4f", "1/3", "2/3", 0.5911], ["In", "2a", 0, 0, 0]]}}, "values": {"formation_energy_eV_per_atom": -0.371, "energy_above_hull_meV_per_atom": 38, "cohesive_energy_eV_per_atom": 3.44, "band_gap_eV": 0.0, "states_at_fermi_level_per_eV_per_atom": 0.57, "unenhanced_sommerfeld_coefficient_mJ_per_K2_per_mol_of_atoms": 1.33, "density_g_per_cm3": 7.94, "volume_Å3_per_atom": 21.93, "magnetic_order": "none", "dimensions_of_bonding": 3, "is_polar": false, "nearest_neighbours_Å": {"Ag–Ag": 2.85, "Ag–In": 2.86, "Y–Ag": 3.06}, "neighbours": {"Y": "8 Ag (2 at 3.06 and 6 at 3.09 Å) and 6 In at 3.54 Å", "Ag": "4 Ag (1 at 2.85 and 3 at 3.19 Å), 3 In at 2.86 Å and 4 Y (1 at 3.06 and 3 at 3.09 Å)", "In": "6 Ag at 2.86 Å and 6 Y at 3.54 Å"}, "lowest_mixture_of_other_formulas": [{"formula": "YAgIn", "space_group": "P-62m", "share_of_atoms": 0.75, "formation_energy_eV_per_atom": -0.513, "structure_is_by_analogy": true}, {"formula": "Ag", "share_of_atoms": 0.25}], "energy_above_that_mixture_meV_per_atom": 13}, "measured": ["Measured on YInAg2 (Fm-3m): volume 20.66 Å³/atom (diffraction)."], "notes_on_the_results": {"notes": ["The crystal lies 38 meV per atom above another structure of this formula, a measured one (COD 1509655) in space group Fm-3m. That structure has a formation energy of −0.410 eV per atom and 21.0 Å³ per atom, and is listed with 4 atoms in its primitive cell. On its own mesh of k-points, that structure's gap is zero in r²SCAN.", "No lower state came from starting with parallel or opposed spins."]}, "run_times": {"relaxation_and_ground_state": ["The learned potential PET-MAD, first guess at the structure, which DFT may not use (8 atoms): 10 s on 4 vCPUs (Intel Xeon).", "r²SCAN single point, 7 runs (8 atoms): from 4 s (256 k-points, light settings) to 16 s (256 k-points, spin-polarised, light settings) on 4 vCPUs (AMD EPYC), summing to 62 s.", "r²SCAN single point, 3 runs (16 atoms, 128 k-points, spin-polarised, light settings): 13 to 16 s each on 16 vCPUs, summing to 44 s.", "r²SCAN relaxation (8 atoms, 320 k-points, 4 steps): 12 s on 4 vCPUs (AMD EPYC).", "r²SCAN relaxation (8 atoms, 726 k-points, 4 steps): 13 s on 16 vCPUs (Intel Xeon).", "r²SCAN single point with band energies (8 atoms, 320 k-points, bands at 128 k-points): 17 s on 4 vCPUs (AMD EPYC).", "Together these used 22 vCPU-minutes."]}}